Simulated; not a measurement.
{"formula": "Y2MgS4", "space_group": "Fd-3m", "property": "point defect", "of": {"defect": "interstitial Mg"}, "method": {"name": "r²SCAN supercell at one k-point, searched from several starting structures in PBEsol, corrected for its size, and set against HSE06's band edges", "program": "VASP 6.6.1, with our DFT code for the band edges and the permittivity, and pydefect 0.10.1 for the correction"}, "notes": ["Charges from +2 to 0 were calculated, in a supercell of 56 atoms whose images lie 11.1 Å apart. There, at one mean-value k-point, away from Γ, VASP relaxed nine defect structures with PBEsol, and then, with r²SCAN, the best at each charge that the defect held. A relaxation stops, often at its first step in the second functional, once it is predicted to gain under 4 meV more in the first or 8 meV in the second, and that gain is counted. One that runs out of steps may have up to 50 meV left. The size correction (after Kumagai and Oba) uses a static permittivity of 11.8.", "Only its likeliest places were calculated, so a lower one may have been missed. Only the nearest neighbours are listed, so longer bonds may be left out. HSE06 often makes so wide a gap too narrow, by a few tenths of an eV or, in the widest, by over 2 eV, so levels may lie further from one edge or both than is given, and one just inside the true gap may be missed. The edges' error also passes into the formation energies of charged states, and of those with a shallow or localised carrier.", "The remaining notes are on the crystal's structure and ground state.", "The gap in r²SCAN is typically 20 to 30% too narrow, by our tests."], "caution": "Some of these results are doubtful; see the notes after them.", "values": {"host_band_gap_eV": 2.78, "stable_charges": [2, 1, 0], "further_charges_may_be_stable": true, "transition_levels": [{"charges": "+2/+1", "above_valence_band_eV": 2.69, "below_conduction_band_eV": 0.09}, {"charges": "+1/0", "above_valence_band_eV": null, "below_conduction_band_eV": null}], "formation_energy_with_fermi_level_at_valence_band_top_eV": {"+2": -3.74, "+1": -1.05, "0": null}, "formation_energy_with_fermi_level_in_mid_gap_eV": -0.96, "growth_for_these_energies": {"favours_the_defect": "most", "chemical_potentials_from_elements_at_0_K_eV": {"Mg": -0.66}, "in_equilibrium_with": ["the phases into which the crystal would decompose, in its place", "solid MgS from the Materials Project", "solid Y₂S₃ (structure by analogy)", "solid Y₃S₄ (structure by analogy)"]}, "opposite_growth": {"chemical_potentials_from_elements_at_0_K_eV": {"Mg": -3.35}, "in_equilibrium_with": ["the phases into which the crystal would decompose, in its place", "elemental S", "solid MgS from the Materials Project"], "adds_to_formation_energy_eV": 2.69}, "unpaired_electrons": {"+2": 0, "+1": 1}}, "structure": {"origin_choice": 2, "cell": {"a": 11.141}, "sites": [["Y", "16c", 0, 0, 0], ["Mg", "8b", 0.375, 0.375, 0.375], ["S", "32e", 0.2456, 0.2456, 0.2456]], "relaxed_in": "r²SCAN", "starting_structure": "a calculated one from the Materials Project"}, "ground_state": {"method": "r²SCAN", "program": "our DFT code", "energy_above_hull_meV_per_atom": 11, "magnetic_order": "none"}, "notes_on_the_results": {"notes": ["Aligned by the mean electrostatic potential, HSE06's valence-band top lies 0.40 eV below r²SCAN's, and its conduction-band bottom 0.10 eV above r²SCAN's, whose gap is 2.28 eV with the supercell's settings. Unless it is said below, a deep level stays put while those edges move, so its depth changes by that edge's shift.", "The level (+1/0) isn't given: a further electron may well be held like the one before it, but this method can't show how deeply. It isn't known whether the defect can turn negative. At a charge of +1 the electron has a wide orbital made of the band's own states, so that electron's energy is counted from the conduction-band bottom, and moves with it from r²SCAN to HSE06.", "At a charge of +2, it has 5 S at 2.48 to 2.88 Å, and one Mg atom has moved 1.9 Å away from it. At a charge of +1, with one unpaired electron and 51% of the atoms' spin on six Y, it has 5 S at 2.47 to 2.89 Å, and one Mg atom has moved 1.9 Å away from it.", "At a charge of 0 it or the atoms near it can rearrange, but the best such structure that was found misses being stable by 0.24 eV where it comes nearest: it has 6 S at 2.66 to 2.71 Å and 2 Mg at 2.81 Å.", "These energies put the crystal 11 meV per atom above its competing phases of other formulas, which is within the functional's error, so it is taken as level with them, which narrows the chemical potentials' range or fixes them. From its element at 0 K, whatever else that would form, it costs 0.66 eV less.", "These further numbers aren't settled. By r²SCAN's own states, at +2, +1 and 0, (+1/0) lies 0.20 eV inside the conduction band. A carrier in a wide orbital is counted from its band edge there, and moves with it from r²SCAN to HSE06. The energy of so spread an electron depends on the cell. At its one k-point, the perfect crystal's lowest empty level lies 0.38 eV above the conduction-band bottom.", "These numbers aren't settled, and are only for information. With the Fermi level at the valence-band top, the formation energy came out at 1.69 eV or less at a charge of 0. A bound isn't a run's energy, but that of the next charge with a weakly bound carrier added.", "With the Fermi level less than 1.87 eV above the valence-band top its energy is below zero, so it would form until it had pushed the Fermi level back."], "on_the_method": {"known_error": "This sort of defect wasn't checked systematically, but donors' levels deeper than 0.1 eV were 0.4 eV from measured ones on average, and anion vacancies' 0.6 eV; formation energies were 0.5 eV off for Schottky and Frenkel pairs, nearly all in halides, and a like calculation of neutral oxygen vacancies was 0.8 eV off."}}, "run_times": {"this_property": ["Our DFT code, r²SCAN single point (14 atoms, 3×3×3 k-mesh): 5 s on 4 vCPUs (Intel Xeon).", "Our DFT code, HSE06 single point (14 atoms, 3×3×3 k-mesh): 12 s on 16 vCPUs (AMD EPYC).", "Our DFT code, r²SCAN single point with band energies (14 atoms, 4×4×4 k-mesh, bands at 4 k-points): 7 s on 4 vCPUs (Intel Xeon).", "Our DFT code, r²SCAN DFPT Γ-point phonons, permittivity and Born charges with their ground state (14 atoms, 4×4×4 k-mesh, further k-points of its own for the field's response): 35 s on 16 vCPUs (AMD EPYC).", "pydefect, finite-size charge corrections, 8 runs: 2 to 3 s each on 4 vCPUs (AMD EPYC), summing to 22 s.", "Its runs, timed or not, include those on the perfect crystal, and any on an element, but not those behind its hull of competing phases."]}}